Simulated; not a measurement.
{"formula": "CaRh2Si2", "space_group": "I4/mmm", "property": "Seebeck coefficient against doping and temperature", "of": {"carriers": "holes"}, "method": {"name": "Boltzmann equation at a constant relaxation time, on HSE06's bands with spin–orbit coupling, as our own script fitted them to its levels and r²SCAN's", "program": "The DFT code and BoltzTraP2 26.3.1", "known_error": "In our tests on five undoped semimetals at 300 K, it had the wrong sign in two, and missed the measured coefficients by 8 to 79 μV/K, while it gave another, Fe₂VAl, a false gap of about 1 eV. In later tests with the DFT code on ScAs and WSi₂, whose bands overlap by over 1 eV, it had the right signs, and missed their small coefficients by up to 7 μV/K. Our only test on a doped crystal whose bands overlap by over 0.1 eV in r²SCAN was Cu₃SbSe₄, which is really a semiconductor, and there it missed measured coefficients by up to 370 μV/K."}, "notes": ["Each mass is that of one parabolic band with as many holes and the same conductivity or Seebeck coefficient. Those are of the holes alone, and count the undoped crystal's own among them. The Seebeck mass is null where no such band was found.", "The values without an axis are for grains of all orientations side by side.", "While one sign of carrier conducts, the coefficient depends on how the relaxation time changes with energy, and not on its length. The second set of values has scattering in proportion to the density of states, which in doped crystals missed measurements by more, nearly always falling short, and sometimes had the wrong sign. Among undoped semimetals it had the measured sign in CoSi, NbP, NbAs, TaAs and ScAs, but on r²SCAN's bands not in Fe₂VAl.", "Doping only moves the Fermi level in the static crystal's bands, which is crude at 10²¹ per cm³. Phonon drag and polarons are left out, and whether the crystal can be so doped or so heated isn't calculated."], "caution": "Some of these results are doubtful; see the notes after them.", "structure": {"cell": {"a": 4.072, "c": 10.013}, "sites": [["Ca", "2a", 0, 0, 0], ["Rh", "4d", 0, 0.5, 0.25], ["Si", "4e", 0, 0, 0.3726]], "relaxed_in": "r²SCAN", "starting_structure": "a calculated one from the Materials Project"}, "values": {"net_doping_per_cm3": [1e+18, 1e+19, 1e+20, 1e+21], "seebeck_coefficient_microvolt_per_K": {"300 K": [1, 1, 1, 0], "600 K": [2, 2, 2, 1], "900 K": [3, 3, 2, 2]}, "seebeck_coefficient_with_scattering_by_density_of_states_microvolt_per_K": {"300 K": [2, 2, 2, 1], "600 K": [4, 4, 4, 1], "900 K": [6, 6, 6, 1]}, "seebeck_coefficient_by_axis_microvolt_per_K": {"a": {"300 K": [1, 1, 0, 0], "600 K": [1, 1, 1, 1], "900 K": [2, 2, 2, 1]}, "c": {"300 K": [1, 1, 1, 0], "600 K": [2, 2, 2, 1], "900 K": [3, 3, 3, 2]}}, "conductivity_over_relaxation_time_1e18_per_ohm_m_s": {"300 K": [520, 520, 520, 520], "600 K": [520, 520, 520, 520], "900 K": [520, 520, 520, 520]}, "conductivity_over_relaxation_time_by_axis_1e18_per_ohm_m_s": {"a": {"300 K": [400, 400, 400, 400], "600 K": [400, 400, 400, 400], "900 K": [400, 400, 400, 400]}, "c": {"300 K": [750, 750, 750, 760], "600 K": [750, 750, 750, 750], "900 K": [740, 740, 740, 750]}}, "undoped_seebeck_coefficient_microvolt_per_K": {"300 K": 1, "600 K": 2, "900 K": 3}, "undoped_seebeck_coefficient_with_scattering_by_density_of_states_microvolt_per_K": {"300 K": 2, "600 K": 4, "900 K": 6}, "undoped_seebeck_coefficient_by_axis_microvolt_per_K": {"a": {"300 K": 1, "600 K": 1, "900 K": 2}, "c": {"300 K": 1, "600 K": 2, "900 K": 3}}, "undoped_conductivity_over_relaxation_time_1e18_per_ohm_m_s": {"300 K": 520, "600 K": 520, "900 K": 520}, "undoped_conductivity_over_relaxation_time_by_axis_1e18_per_ohm_m_s": {"a": {"300 K": 400, "600 K": 400, "900 K": 400}, "c": {"300 K": 750, "600 K": 750, "900 K": 740}}, "undoped_carriers_of_each_sign_per_cm3": {"300 K": 5.8e+21, "600 K": 5.8e+21, "900 K": 5.8e+21}, "fermi_level_below_the_valence_band_top_eV": {"300 K": [1.08, 1.08, 1.08, 1.15], "600 K": [1.08, 1.08, 1.08, 1.15], "900 K": [1.08, 1.08, 1.08, 1.15]}, "conductivity_mass_in_electron_masses": {"300 K": [0.53, 0.53, 0.53, 0.54], "600 K": [0.53, 0.53, 0.53, 0.55], "900 K": [0.54, 0.54, 0.54, 0.55]}, "seebeck_mass_in_electron_masses": {"300 K": [0.48, 0.48, 0.47, null], "600 K": [0.5, 0.5, 0.49, 0.42], "900 K": [0.52, 0.52, 0.51, 0.46]}, "highest_power_factor_over_relaxation_time_1e10_W_per_m_K2_s": {"300 K": 0.032, "600 K": 0.14, "900 K": 0.33}, "doping_at_that_power_factor_per_cm3": {"300 K": 1e+17, "600 K": 1e+17, "900 K": 1e+17}, "seebeck_coefficient_at_that_power_factor_microvolt_per_K": {"300 K": 1, "600 K": 2, "900 K": 3}, "overlap_of_these_bands_eV": 2.38}, "ground_state": {"method": "r²SCAN", "program": "dft", "energy_above_hull_meV_per_atom": 0, "magnetic_order": "none"}, "notes_on_the_results": {"notes": ["The bands are r²SCAN's, corrected by a fit to HSE06's own levels at 100 k-points. Near the edges the fit misses a point that is left out of it by about 19 meV, on average.", "The bands have an overlap of 2.38 eV, against an overlap of 2.01 eV in r²SCAN with spin–orbit coupling. A narrow gap or an overlap can change much with the method, and these results with it.", "Within 0.3 eV of their top, the valence bands have maxima at a point near k = (0.33, 0, 1) (4 valleys) and at a point near k = (0.23, 0.23, 1) (4 valleys, 0.24 eV lower). Here k is in the reciprocal axes of the conventional cell. Valleys with a barrier of under 15 meV between them count as one.", "BoltzTraP2 interpolated the bands from 827 k-points that symmetry leaves distinct, and misses further points in and around the overlap by about 10 meV.", "If the real crystal has a gap, even HSE06 may leave it too narrow or closed, since the structure was relaxed without one, which can move the bonds that set it.", "The undoped crystal's own electrons and holes change the coefficient by 10 μV/K or more up to 10²¹ per cm³ at 300 K, up to 10²¹ at 600 K and up to 10²¹ at 900 K, and the second set's often at heavier doping and lower temperature too. Those values hang on the overlap, and on giving electrons and holes the same relaxation time.", "The undoped values hang on the overlap, and the coefficient above all on the assumption that electrons and holes have the same relaxation time.", "The highest power factor is sought among the dopings of 10¹⁷ to 10²¹ per cm³ that give the coefficient the carriers' own sign, and leave the Fermi level within 0.5 eV of the overlap. At 300, 600 and 900 K it is still rising at one of those limits. At 300, 600 and 900 K its coefficient is under 100 μV/K in size, so the carriers' own conduction of heat would leave a poor thermoelectric."]}, "run_times": {"this_property": ["r²SCAN+SOC single point with band energies, 9 runs (5 atoms, 600 k-points): from 10 s (bands at 60 k-points) to 16 s (bands at 127 k-points) on 16 vCPUs (AMD EPYC), summing to 1.9 min.", "r²SCAN+SOC single point with band energies, 2 runs (5 atoms, 600 k-points): 15 s (bands at 14 k-points) and 17 s (bands at 12 k-points) on 4 vCPUs (AMD EPYC).", "Gaussian-process model of a hybrid's correction to the bands, 5 runs: 1 to 2 s each on 4 vCPUs (AMD EPYC), summing to 8 s.", "HSE06+SOC single point with band energies, 4 runs (5 atoms, 75 k-points, light settings): from 2.6 min (bands at 20 k-points) to 5.1 min (bands at 28 k-points) on 16 vCPUs (AMD EPYC), summing to 16 min.", "BoltzTraP2, band interpolation and Boltzmann transport (5 atoms, 9 bands, 827 irreducible k-points): 47 s on 4 vCPUs (AMD EPYC).", "BoltzTraP2, band interpolation and search for valleys (5 atoms, 9 bands, 827 irreducible k-points): 41 s on 4 vCPUs (AMD EPYC).", "Together these used 4.8 vCPU-hours."]}}